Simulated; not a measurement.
{"series": "Crystals of M(C11H16)(acac)2 (C11H16 is CC1=CCC2CC1CC=C2C; acac is CC(=O)C=C(C)[O-])", "what_changes": "the metal M, or the crystal's form", "about": "These values are gathered from the members' own records, and the series may have further members that aren't given here. A pair of members is compared in the methods that have both. The methods disagree on it if two put it in opposite orders, each by more than any stated margin, and it's otherwise too close to tell if one is within that margin. Signs are counted likewise. A percentage is null where the mean size is within the margin. Agreement between methods doesn't show that they're right.", "quantities": [{"quantity": "the static energy of sublimation, in kJ/mol", "methods_and_checks": ["Plane-wave PAW DFT in VASP 6.6.1, at 520 eV, without spin–orbit coupling. rev-vdW-DF2 relaxed the crystal, with its cell and in its starting symmetry unless a mode at Γ proved clearly unstable, and the free molecule. r²SCAN-D4, r²SCAN+rVV10 and, in all but the dearest crystals, PBE0-D4 are single points on those structures. The compound is taken to stay this crystal and to evaporate whole: melting, other crystal forms, the loss of a ligand and decomposition weren't calculated, so a value doesn't show that it can be sublimed. In a check against measurements, rev-vdW-DF2 met our marks for enthalpies and temperatures, but missed our mark for changes between like compounds. They're mostly halides, carbonyls, cyclopentadienyls and β-diketonates, with no amide or alkoxide. Some vibrations, single points and gases' shapes were redone after its first scores. On 69 measured crystals the enthalpy's mean error was 13% in rev-vdW-DF2, 13% in r²SCAN-D4, 19% in r²SCAN+rVV10 and 11% in PBE0-D4, with biases of +8%, +3%, +17% and +3%. Part of that is the measurements', as two of one compound differ by 13% on average, in the 39 that have several. In rev-vdW-DF2 the change between 92 like pairs was off by 14 kJ/mol (81% of its mean size), with the right sign in 40 of the 53 changes of 10 kJ/mol or more. On 29, the kelvins at which a measured pressure is reached were off by 8%, 12%, 8% and 12%, in that order of methods, and the pressures by a mean 1.0, 1.6, 1.0 and 1.7 powers of ten. For the 16 metal-organics, hypothetical packings included, log10 of the calculated pressure over the measured one averaged +1.2, +1.9, +0.1 and +2.4, and 9 M(acac)3's entropies of sublimation were 12 to 20% too high, which r²SCAN+rVV10's high enthalpies offset. Hypothetical packings were off by 24% in 25 enthalpies and 15% in 6 temperatures, in rev-vdW-DF2. The worst temperature, ZrBr4's, was off by -44%."], "members": [{"member": "Ru(C11H16)(acac)2 in C2/c, COD 1512072", "rev-vdW-DF2": 128.5, "r²SCAN-D4": 115.1, "r²SCAN+rVV10": 135.2, "PBE0-D4": 109.4}, {"member": "Os(C11H16)(acac)2 in C2/c, hypothetical, packed as its analogue in COD 1512072", "rev-vdW-DF2": 128.6, "r²SCAN-D4": 115.7, "r²SCAN+rVV10": 135.4, "PBE0-D4": 110.9}], "agreement": {"margin": 2.0, "all methods": {"on_each_member's_sign": {"agree": 2, "disagree": 0}, "on_each_pair's_order": {"agree": 0, "disagree": 0, "too_close_to_tell": 1}}, "r²SCAN-D4 against rev-vdW-DF2": {"on_each_member's_sign": {"agree": 2, "disagree": 0}, "on_each_pair's_order": {"agree": 0, "disagree": 0, "too_close_to_tell": 1}, "mean_difference": -13.1, "mean_absolute_difference_as_percent_of_the_mean_size": 10.2, "mean_absolute_difference_in_changes_between_members_as_percent_of_their_mean_size": null}, "r²SCAN+rVV10 against rev-vdW-DF2": {"on_each_member's_sign": {"agree": 2, "disagree": 0}, "on_each_pair's_order": {"agree": 0, "disagree": 0, "too_close_to_tell": 1}, "mean_difference": 6.75, "mean_absolute_difference_as_percent_of_the_mean_size": 5.3, "mean_absolute_difference_in_changes_between_members_as_percent_of_their_mean_size": null}, "PBE0-D4 against rev-vdW-DF2": {"on_each_member's_sign": {"agree": 2, "disagree": 0}, "on_each_pair's_order": {"agree": 0, "disagree": 0, "too_close_to_tell": 1}, "mean_difference": -18.4, "mean_absolute_difference_as_percent_of_the_mean_size": 14.3, "mean_absolute_difference_in_changes_between_members_as_percent_of_their_mean_size": null}}}]}